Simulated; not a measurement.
{"formula": "Ca2InSi2", "space_group": "P4/mbm", "property": "plasma frequency and Fermi velocity", "method": {"name": "r²SCAN", "program": "The DFT code and BoltzTraP2 26.3.1", "known_error": "In our tests on 28 metals, its plasma frequencies missed the measured ones by 13% in the median and were mostly too high, most of all in the magnets Fe and FeSn, at 1.7 and 2.6 times the measured."}, "notes": ["BoltzTraP2 interpolated the bands from 580 irreducible k-points. The sums over the Fermi surface are at 300 K, without spin–orbit coupling. The plasma frequency is Drude's, unscreened. All electrons are taken to have one mean free path λ, which isn't calculated. Correlations that make electrons heavier are left out."], "structure": {"cell": {"a": 7.149, "c": 4.527}, "sites": [["Ca", "4g", 0.176, 0.676, 0], ["In", "2b", 0, 0, 0.5], ["Si", "4h", 0.3835, 0.8835, 0.5]], "relaxed_in": "r²SCAN", "starting_structure": "a calculated one from the Alexandria database"}, "values": {"plasma_frequency_eV": 3.82, "rms_fermi_velocity_1e5_m_per_s": 6.39, "resistivity_times_mean_free_path_1e-16_ohm_m2": 23.2, "lowest_plasma_frequency_eV": 3.02, "highest_plasma_frequency_eV": 4.16, "resistivity_times_mean_free_path_along_best_axis_1e-16_ohm_m2": 22.2, "resistivity_times_mean_free_path_along_worst_axis_1e-16_ohm_m2": 25.6}, "ground_state": {"method": "r²SCAN", "program": "dft", "energy_above_hull_meV_per_atom": 58, "magnetic_order": "none"}, "notes_on_the_results": {"notes": ["The plasma frequency is 4.16 eV in the ab plane and 3.02 along c, with a root mean square of 3.82. On their own k-mesh, these sums have 0.32 states per eV and atom at the Fermi level.", "The resistivity times λ is 22.2 × 10⁻¹⁶ Ω m² in the ab plane and 25.6 along c, with a harmonic mean of 23.2."]}, "run_times": {"this_property": ["r²SCAN single point with band energies (10 atoms, 192 k-points, bands at 45 k-points): 16 s on 4 vCPUs (Intel Xeon).", "r²SCAN single point with band energies, 6 runs (10 atoms, 192 k-points): from 6 s (bands at 100 k-points) to 16 s (bands at 580 k-points) on 16 vCPUs, summing to 68 s.", "BoltzTraP2, band interpolation and Boltzmann transport, 4 runs (10 atoms, 7 bands): from 5 s (100 irreducible k-points) to 8 s (225 irreducible k-points) on 4 vCPUs (AMD EPYC), summing to 27 s.", "Together these used 21 vCPU-minutes."]}}